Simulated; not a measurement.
{"formula": "Ca2ZrRh4As3", "space_group": "P-4m2", "property": "Bader charges", "method": {"name": "r²SCAN, with Bader's analysis of the density", "program": "our DFT code", "known_error": "In our tests on over 100 crystals, our DFT code's and VASP's mean charges of an element differed by 0.01 e in the median, and by about 0.3 e at most, in perchlorates, where our DFT code's match a calculation with all the electrons."}, "notes": ["Sites are numbered by element in the order of the structure's list, and are given only where an element's atoms differ by 0.05 e or more.", "A Bader charge is not an oxidation state: in a salt it's usually smaller, and in an alloy it also counts how the atoms share the space.", "Our own script averages the atoms' charges, and gives any maximum of the density on a bond between two like atoms of a non-metal or metalloid to those atoms.", "Electrons between the atoms, as in an electride, count as an atom's unless the density has a maximum there."], "values": {"mean_charges_e": {"Ca": 1.4, "Zr": 1.53, "Rh": -0.7, "As": -0.52}, "charges_of_unlike_sites_e": {"Rh1": -0.34, "Rh2": -0.35, "Rh3": -1.05, "As1": -0.78, "As2": -0.38}, "mean_basin_volumes_Å3": {"Ca": 13.2, "Zr": 14.7, "Rh": 20.7, "As": 19.8}}, "structure": {"cell": {"a": 4.079, "c": 11.018}, "sites": [["Ca", "2g", 0, 0.5, 0.269], ["Zr", "1a", 0, 0, 0], ["Rh", "1c", 0.5, 0.5, 0.5], ["Rh", "1d", 0, 0, 0.5], ["Rh", "2g", 0, 0.5, 0.8513], ["As", "1b", 0.5, 0.5, 0], ["As", "2g", 0, 0.5, 0.631]], "relaxed_in": "r²SCAN", "starting_structure": "a calculated one from the Alexandria database"}, "ground_state": {"method": "r²SCAN", "program": "our DFT code", "energy_above_hull_meV_per_atom": 67, "magnetic_order": "none"}, "run_times": {"this_property": ["Our DFT code, r²SCAN single point with Bader charges (10 atoms, 486 k-points): 45 s on 4 vCPUs (AMD EPYC)."]}}